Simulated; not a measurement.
{"formula": "Fe7Pt", "space_group": "Im-3m", "property": "relaxed structure and formation energy", "method": {"name": "r²SCAN", "program": "dft", "known_error": "On magnetic metals in our tests, it missed measured formation enthalpies by 0.08 eV per atom and volumes by 2% on average. Its competing phases and elements may have used one too. Put on one zero, their energies agreed within 0.13 meV per atom in nine of ten, but about one magnetic run in fifty ended in another state."}, "notes": ["A learned potential took the relaxation's first steps, and DFT finished it. No distortion of lower symmetry was looked for, except any that an order of spins or orbitals brings, so the crystal may be unstable against one.", "The values with spin–orbit coupling rest on a further run, with no atom moved and the spins started along c. All the others leave it out.", "The hull is built from a list of measured and predicted phases of these elements, in the same method. Most of those were relaxed by a learned potential and then loosely by DFT, which in a few left the potential's cell as it was.", "In our tests the cohesive energies of 22 transition metals missed by 0.4 eV per atom on average, and a compound carries its elements' errors in proportion.", "The states at the Fermi level are averaged over about 0.1 eV.", "A label such as Fe1 counts that element's sites, in the structure's order.", "The formation energy is relative to ferromagnetic bcc Fe and fcc Pt.", "r²SCAN puts the magnetic metals Cr, Fe and Co too low in energy beside many of their compounds, so one that has been made can seem unstable, most of all where that element is among its competing phases. In our tests, the formation energies of CoSb, Co₂P, Zr₂Co, HfCo₂, FeGe, FeSi and Cr₃Si lay about 0.1 to 0.2 eV per atom above measured ones, but those of Pt's alloys with Cr or Fe (CrPt₃, FePt, FePt₃ and Fe₃Pt) lay about as far below.", "r²SCAN can give a metal moments that are too large, or that the real one lacks, and can choose the wrong order."], "structure": {"cell": {"a": 5.827}, "sites": [["Fe", "6b", 0, 0.5, 0.5], ["Fe", "8c", 0.25, 0.25, 0.25], ["Pt", "2a", 0, 0, 0]], "relaxed_in": "r²SCAN", "before_relaxation": {"source": "a calculated one, made by putting other elements into a structure from the Materials Project or the Crystallography Open Database and relaxing it with the learned potential PET-OMat", "space_group": "Im-3m", "cell": {"a": 5.833}, "sites": [["Fe", "6b", 0, 0.5, 0.5], ["Fe", "8c", 0.25, 0.25, 0.25], ["Pt", "2a", 0, 0, 0]]}}, "values": {"formation_energy_eV_per_atom": -0.12, "energy_above_hull_meV_per_atom": 9, "cohesive_energy_eV_per_atom": 4.91, "band_gap_eV": 0.0, "states_at_fermi_level_per_eV_per_atom": 0.33, "unenhanced_sommerfeld_coefficient_mJ_per_K2_per_mol_of_atoms": 0.78, "density_g_per_cm3": 9.84, "volume_Å3_per_atom": 12.37, "magnetic_order": "ferromagnetic", "kind_of_order_is_decided_in_this_method": true, "net_moment_μB_per_formula_unit": 19.77, "formation_energy_with_spin_orbit_eV_per_atom": -0.121, "band_gap_with_spin_orbit_eV": 0.0, "states_at_fermi_level_with_spin_orbit_per_eV_per_atom": 0.36, "dimensions_of_bonding": 3, "is_polar": false, "nearest_neighbours_Å": {"Fe–Fe": 2.52, "Fe–Pt": 2.52}, "neighbours": {"Fe1": "12 Fe (8 at 2.52 and 4 at 2.91 Å) and 2 Pt at 2.91 Å", "Fe2": "12 Fe (6 at 2.52 and 6 at 2.91 Å) and 2 Pt at 2.52 Å", "Pt": "14 Fe (8 at 2.52 and 6 at 2.91 Å)"}, "lowest_mixture_of_other_formulas": [{"formula": "Fe8Pt", "space_group": "R-3", "share_of_atoms": 0.75, "formation_energy_eV_per_atom": -0.118, "structure_is_from": "our own calculations"}, {"formula": "Fe5Pt", "space_group": "Cmmm", "share_of_atoms": 0.25, "formation_energy_eV_per_atom": -0.16, "structure_is_from": "Alexandria"}], "energy_above_that_mixture_meV_per_atom": 9}, "notes_on_the_results": {"notes": ["Another structure of this formula, one from our own calculations in space group Cmmm, lies 5 meV per atom below the crystal. That structure has a formation energy of −0.125 eV per atom and 12.3 Å³ per atom, and is listed with 8 atoms in its primitive cell. On its own mesh of k-points, that structure's gap is zero in r²SCAN."]}, "run_times": {"relaxation_and_ground_state": ["The learned potential PET-OMat, first guess at the structure, which DFT may not use (8 atoms): 8 s on 4 vCPUs (Intel Xeon).", "r²SCAN single point, 11 runs: from 6 s (8 atoms, 5×5×5 k-mesh, spin-polarised) to 73 s (16 atoms, 420 k-points, spin-polarised) on 4 vCPUs, summing to 4.4 min.", "r²SCAN relaxation, 3 runs (spin-polarised): from 12 s (8 atoms, 8×8×8 k-mesh, 5 steps) to 78 s (16 atoms, 240 k-points, 6 steps) on 4 vCPUs, summing to 2.3 min.", "r²SCAN relaxation (16 atoms, 420 k-points, spin-polarised, 7 steps): 35 s on 16 vCPUs (AMD EPYC).", "r²SCAN single point, 4 runs (8 atoms, 8×8×8 k-mesh, spin-polarised, light settings): 24 s to 3.1 min each on 4 vCPUs, summing to 4.7 min.", "r²SCAN single point with band energies (8 atoms, 10×10×10 k-mesh, bands at 96 k-points, spin-polarised): 26 s on 4 vCPUs (Intel Xeon 6975P-C).", "r²SCAN single point with density of states (8 atoms, 6×6×6 k-mesh, 12×12×12 k-mesh for the density of states, spin-polarised): 3 s on one H100 GPU.", "r²SCAN+SOC single point with density of states (8 atoms, 6×6×6 k-mesh, 12×12×12 k-mesh for the density of states): 3.3 min on 4 vCPUs (AMD EPYC 9R45).", "Together these used 70 vCPU-minutes and 3 s of an H100."]}}